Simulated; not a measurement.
{"formula": "RhPd2Au", "space_group": "R-3m", "property": "plasma frequency and Fermi velocity", "method": {"name": "r²SCAN", "program": "The DFT code and BoltzTraP2 26.3.1", "known_error": "In our tests on 28 metals, its plasma frequencies missed the measured ones by 13% in the median and were mostly too high, most of all in the magnets Fe and FeSn, at 1.7 and 2.6 times the measured."}, "notes": ["BoltzTraP2 interpolated the bands from 1064 irreducible k-points. The sums over the Fermi surface are at 300 K, without spin–orbit coupling. The plasma frequency is Drude's, unscreened. All electrons are taken to have one mean free path λ, which isn't calculated. Correlations that make electrons heavier are left out.", "These are the figures of the magnetic order that is given, and can change much with that order.", "The remaining notes are on the crystal's structure and ground state.", "The magnetic orders were compared without spin–orbit coupling, which is strong on Rh, and can change which is lowest.", "r²SCAN can give a metal moments that are too large, or that the real one lacks, and can choose the wrong order."], "values": {"plasma_frequency_eV": 6.2, "rms_fermi_velocity_1e5_m_per_s": 5.02, "resistivity_times_mean_free_path_1e-16_ohm_m2": 7.94, "lowest_plasma_frequency_eV": 5.45, "highest_plasma_frequency_eV": 6.55, "resistivity_times_mean_free_path_along_best_axis_1e-16_ohm_m2": 6.9, "resistivity_times_mean_free_path_along_worst_axis_1e-16_ohm_m2": 11.3, "spin_polarisation_of_current_percent": 6}, "structure": {"cell": {"a": 2.795, "c": 27.338}, "sites": [["Rh", "3a", 0, 0, 0], ["Pd", "6c", 0, 0, 0.2532], ["Au", "3b", 0, 0, 0.5]], "relaxed_in": "r²SCAN", "starting_structure": "a calculated one from the Alexandria database"}, "ground_state": {"method": "r²SCAN", "program": "dft", "energy_above_hull_meV_per_atom": 86, "magnetic_order": "ferromagnetic"}, "notes_on_the_results": {"notes": ["The plasma frequency is 6.55 eV in the ab plane and 5.45 along c, with a root mean square of 6.20.", "The resistivity times λ is 6.90 × 10⁻¹⁶ Ω m² in the ab plane and 11.3 along c, with a harmonic mean of 7.94.", "The mean plasma frequency is 4.51 eV for the majority spin and 4.26 eV for the minority spin, which add in squares. In these sums the two spins have 0.19 and 0.71 states per eV and atom, with root-mean-square velocities of 7.86 and 3.90 × 10⁵ m/s. With one relaxation time, the current's spin polarisation is 6%, in favour of the majority spin."]}, "run_times": {"this_property": ["r²SCAN single point with band energies, 6 runs (4 atoms, 3,456 k-points, spin-polarised): from 12 s (bands at 140 k-points) to 27 s (bands at 532 k-points) on 16 vCPUs, summing to 2.1 min.", "BoltzTraP2, band interpolation and Boltzmann transport, 3 runs (4 atoms, 17 bands): from 31 s (140 irreducible k-points) to 47 s (1,064 irreducible k-points) on 4 vCPUs (AMD EPYC), summing to 1.8 min.", "Together these used 41 vCPU-minutes."]}}